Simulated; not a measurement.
{"formula": "Sc2TiAlN", "space_group": "P4/mmm", "property": "electric field gradients and quadrupole couplings", "method": {"name": "r²SCAN", "program": "dft", "known_error": "In our tests on 74 crystals, none a known magnet or with a U, 83 quadrupole couplings lay typically 10% from the measured ones, but small ones can be far off, and in four salts with nearly degenerate d orbitals Fe's Mössbauer splittings were mostly 1.6 to 3 times too large."}, "notes": ["The gradients are for atoms at rest. Vzz is the tensor's principal value of largest size. A coupling is the size of eQVzz/h, for the isotope's tabulated quadrupole moment Q (Stone, IAEA, INDC(NDS)-0833, 2021).", "The gradients are those of the magnetic state, whose order, uneven filling of the orbitals or slight distortion can give a site a gradient or an asymmetry that the structure's symmetry forbids. Where it makes a site's atoms differ, the largest is given. An NQR line leaves out the hyperfine field of that order, which would split it."], "caution": "Some of these results are doubtful; see the notes after them.", "values": {"sites": {"Sc": {"Vzz_1e21_V_per_m2": -6.23, "asymmetry": 0.27, "isotope": "45Sc", "quadrupole_coupling_size_MHz": 33.1, "highest_NQR_line_MHz": 7.05}, "Ti": {"Vzz_1e21_V_per_m2": -10.3, "asymmetry": 0.0, "isotope": "49Ti", "quadrupole_coupling_size_MHz": 61.4, "highest_NQR_line_MHz": 13.2}, "Al": {"Vzz_1e21_V_per_m2": -0.54, "asymmetry": 0.0, "Vzz_axis": "along c", "isotope": "27Al", "quadrupole_coupling_size_MHz": 1.91, "highest_NQR_line_MHz": 0.574}, "N": {"Vzz_1e21_V_per_m2": -1.13, "asymmetry": 0.0, "isotope": "14N", "quadrupole_coupling_size_MHz": 0.559, "highest_NQR_line_MHz": 0.42}}}, "structure": {"cell": {"a": 4.408, "c": 4.123}, "sites": [["Sc", "2e", 0, 0.5, 0.5], ["Ti", "1a", 0, 0, 0], ["Al", "1c", 0.5, 0.5, 0], ["N", "1b", 0, 0, 0.5]], "relaxed_in": "r²SCAN", "starting_structure": "a calculated one from the Alexandria database"}, "ground_state": {"method": "r²SCAN", "program": "dft", "energy_above_hull_meV_per_atom": 52, "magnetic_order": "antiferromagnetic"}, "notes_on_the_results": {"notes": ["By Löwdin's projections, Al's p orbital along the axis of Vzz holds 0.96 electrons, and the two across it 0.94 each on average. These counts move charge from anions to cations, so they compare only between sites with like neighbours, and to about 0.03 electron. In our tests an imbalance of under 0.2 electron followed the gradient poorly.", "At Sc, Ti and N, a coarser mesh of k-points may change the gradient by up to a quarter, or by 0.04 × 10²¹ V/m² where it is small.", "The remaining notes are on the crystal's structure and ground state.", "Only some starts reach its moments, and DFT often gives such a metal moments that the real one lacks, so this one's may not be real."]}, "run_times": {"this_property": ["r²SCAN single point with electric field gradients, 2 runs (10 atoms, spin-polarised): 21 s (1,152 k-points) and 38 s (2,420 k-points) on 16 vCPUs (AMD EPYC).", "r²SCAN single point (10 atoms, 512 k-points, spin-polarised): 32 s on 4 vCPUs (AMD EPYC).", "Together these used 18 vCPU-minutes."]}}